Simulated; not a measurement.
{"series": "Loss of I from SeIZ as a radical, in the gas", "what_changes": "the ligand Z, which stays", "about": "These values are gathered from the members' own records, and the series may have further members that aren't given here. A pair of members is compared in the methods that have both. The methods disagree on it if two put it in opposite orders, each by more than any stated margin, and it's otherwise too close to tell if one is within that margin. Signs are counted likewise. A percentage is null where the mean size is within the margin. Agreement between methods doesn't show that they're right.", "quantities": [{"quantity": "the reaction's enthalpy at 298 K, in kJ/mol", "methods_and_checks": ["Single points, in Gaussian bases, on PBE0-D3(BJ) structures, with shared vibrational and spin–orbit terms. CCSD(T) is in a triple-zeta basis, with MP2's correction to quadruple zeta. A member may never have been made. The check that follows covers only the members that are marked as within it. On 36 measured main-group bond enthalpies (nearly all to H, halogens or alkyls, and none of them to Ga or In), ωB97M-V is off by a mean of 10 kJ/mol (3.1%), and passes the marks that were set beforehand."], "members": [{"member": "SeHI (Z = H)", "note": "It's within the check. SeH has a degenerate ground state, whose spin–orbit lowering (about 11 kJ/mol to first order) is treated only roughly, and may be missed in part or wholly. Every method shares that error.", "ωB97M-V": 154.7, "PBE0-D3(BJ)": 174.0, "r²SCAN-D4": 168.8, "ωB97M(2)": 168.3, "CCSD(T)": 164.6}, {"member": "SeMeI (Z = Me)", "note": "It's within the check. SeMe has a degenerate ground state, whose spin–orbit lowering (about 10 kJ/mol to first order) is treated only roughly, and may be missed in part or wholly. Every method shares that error.", "ωB97M-V": 158.3, "PBE0-D3(BJ)": 177.0, "r²SCAN-D4": 172.1, "ωB97M(2)": 173.5, "CCSD(T)": 170.5}, {"member": "SeClI (Z = Cl)", "note": "It's within the check. SeCl has a degenerate ground state, whose spin–orbit lowering (about 10 kJ/mol to first order) is treated only roughly, and may be missed in part or wholly. Every method shares that error.", "ωB97M-V": 141.6, "PBE0-D3(BJ)": 161.7, "r²SCAN-D4": 158.7, "ωB97M(2)": 155.9, "CCSD(T)": 153.1}, {"member": "SeI2 (Z = I)", "note": "It's within the check. SeI has a degenerate ground state, whose spin–orbit lowering (about 15 kJ/mol to first order) is treated only roughly, and may be missed in part or wholly. Every method shares that error.", "ωB97M-V": 132.6, "PBE0-D3(BJ)": 150.4, "r²SCAN-D4": 144.9, "ωB97M(2)": 147.0, "CCSD(T)": 143.3}], "agreement": {"margin": 4.0, "all methods": {"on_each_member's_sign": {"agree": 4, "disagree": 0}, "on_each_pair's_order": {"agree": 5, "disagree": 0, "too_close_to_tell": 1}}, "PBE0-D3(BJ) against ωB97M-V": {"on_each_member's_sign": {"agree": 4, "disagree": 0}, "on_each_pair's_order": {"agree": 5, "disagree": 0, "too_close_to_tell": 1}, "mean_difference": 19.0, "mean_absolute_difference_as_percent_of_the_mean_size": 12.9, "mean_absolute_difference_in_changes_between_members_as_percent_of_their_mean_size": 8.3}, "r²SCAN-D4 against ωB97M-V": {"on_each_member's_sign": {"agree": 4, "disagree": 0}, "on_each_pair's_order": {"agree": 5, "disagree": 0, "too_close_to_tell": 1}, "mean_difference": 14.3, "mean_absolute_difference_as_percent_of_the_mean_size": 9.8, "mean_absolute_difference_in_changes_between_members_as_percent_of_their_mean_size": 16.3}, "ωB97M(2) against ωB97M-V": {"on_each_member's_sign": {"agree": 4, "disagree": 0}, "on_each_pair's_order": {"agree": 5, "disagree": 0, "too_close_to_tell": 1}, "mean_difference": 14.4, "mean_absolute_difference_as_percent_of_the_mean_size": 9.8, "mean_absolute_difference_in_changes_between_members_as_percent_of_their_mean_size": 5.4}, "CCSD(T) against ωB97M-V": {"on_each_member's_sign": {"agree": 4, "disagree": 0}, "on_each_pair's_order": {"agree": 5, "disagree": 0, "too_close_to_tell": 1}, "mean_difference": 11.1, "mean_absolute_difference_as_percent_of_the_mean_size": 7.5, "mean_absolute_difference_in_changes_between_members_as_percent_of_their_mean_size": 8.5}}}, {"quantity": "the length of the bond that breaks, in Å", "methods_and_checks": ["Relaxed in PBE0-D3(BJ), in the DFT code. On 33 measured gas-phase bond lengths, PBE0-D3(BJ) is off by a mean of 0.009 Å (0.5%), and passes the marks that were set beforehand."], "members": [{"member": "SeHI (Z = H)", "PBE0-D3(BJ)": 2.505}, {"member": "SeMeI (Z = Me)", "PBE0-D3(BJ)": 2.504}, {"member": "SeClI (Z = Cl)", "PBE0-D3(BJ)": 2.492}, {"member": "SeI2 (Z = I)", "PBE0-D3(BJ)": 2.501}]}]}